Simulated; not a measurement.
{"series": "Wet etching of Si(OH)₂F–OH, with 3 further water molecules", "what_changes": "the etchant", "about": "These values are gathered from the members' own records, and the series may have further members that aren't given here. A pair of members is compared in the methods that have both. The methods disagree on it if two put it in opposite orders, each by more than any stated margin, and it's otherwise too close to tell if one is within that margin. Signs are counted likewise. A percentage is null where the mean size is within the margin. Agreement between methods doesn't show that they're right.", "quantities": [{"quantity": "the free-energy barrier at 25 °C, in kJ/mol, as the largest rise from the separate reactants, their complex or an intermediate", "methods_and_checks": ["Each cluster is a free molecule, whose name gives the bond that breaks after a dash, or as atoms 1 and 2 of its SMILES, and one step's rate isn't a film's etch rate. The functionals' values are def2-TZVPD single points by PySCF 2.15.1, in SMD water unless another continuum is named, on B3LYP-D4's structures, which a learned potential proposed, and with B3LYP-D4's vibrations. Any CCSD(T) is Psi4 1.11's DLPNO, with MP2's correction to the basis limit and ωB97M-V's solvation. The separate reactants are the cluster alone, and the etchant with its waters, each at 1 mol/L but for water, which is pure. Every method's barrier is along the path whose top is the lowest found by ωB97M-V, though it may start from a minimum beside that path, and every method's highest free energy is on that same path, which needn't be the lowest by the other methods. These calculations missed their check against measurements. ωB97M-V's barriers are 13 kJ/mol (17%) off on average for molecules in water, and order 49 of 53 clearly different pairs rightly, but its differences are about as far off as the measured ones are large. Against films' etch rates it's 27 kJ/mol (30%) off for Si, Ge and their compounds, and 44 (54%) too low for metals' oxides. It orders only 24 of 35 clear pairs of films rightly, and wrongly makes nitride faster than silica in dilute HF, and Ge slower than Si in H₂O₂.", {"for": ["OH⁻", "H₃O⁺ (hydrolysis)", "water, helped by H₃PO₄"], "about": "Water's own path also runs in such a bath, so a barrier above water's doesn't mean that this etchant slows the step."}, {"for": ["H₃O⁺ (hydrolysis)"], "about": "H₃O⁺ has to stay beside the bond, and one of its own few waters attacks, so its barrier is probably higher than in a bath. "}, {"for": ["two HF", "HF with H₃O⁺", "F⁻ with NH₄⁺", "HF₂⁻ with NH₄⁺", "HF with HCl", "HF with H₃PO₄", "H₃PO₄ with H₃O⁺"], "about": "The etchant's parts start together, and the cost of bringing them together from a dilute bath is left out."}], "members": [{"member": "OH⁻", "note": "Associative.", "ωB97M-V": 49.6, "PBE0-D3(BJ)": 52.4, "r²SCAN-D4": 46.5, "LC-ωPBE-D3(BJ)": 51.1, "CCSD(T)": 54.5, "ωB97M-V in C-PCM": 48.5}, {"member": "H₃O⁺ (hydrolysis)", "note": "Associative.", "PBE0-D3(BJ)": 64.3, "r²SCAN-D4": 59.9, "LC-ωPBE-D3(BJ)": 68.4, "CCSD(T)": 68.2, "ωB97M-V in C-PCM": 75.2}, {"member": "HF", "note": "Associative.", "ωB97M-V": 39.7, "PBE0-D3(BJ)": 39.8, "r²SCAN-D4": 32.2, "LC-ωPBE-D3(BJ)": 40.8, "CCSD(T)": 48.9, "ωB97M-V in C-PCM": 47.1}, {"member": "F⁻", "note": "Associative.", "ωB97M-V": 74.8, "PBE0-D3(BJ)": 74.6, "r²SCAN-D4": 66.5, "LC-ωPBE-D3(BJ)": 84.1, "CCSD(T)": 78.4, "ωB97M-V in C-PCM": 69.1}, {"member": "HF₂⁻", "note": "Associative.", "ωB97M-V": 39.1, "PBE0-D3(BJ)": 38.5, "r²SCAN-D4": 27.6, "LC-ωPBE-D3(BJ)": 45.8, "CCSD(T)": 48.1, "ωB97M-V in C-PCM": 36.7}, {"member": "two HF", "note": "Associative. Its zero leaves out the coming together of HF and HF from a dilute bath, whose free energy is +4 kJ/mol by ωB97M-V at 1 mol/L, from three waters round each.", "ωB97M-V": 44.7, "PBE0-D3(BJ)": 46.5, "r²SCAN-D4": 36.7, "LC-ωPBE-D3(BJ)": 46.7, "CCSD(T)": 54.0, "ωB97M-V in C-PCM": 53.1}, {"member": "H₂F₃⁻", "note": "Associative.", "ωB97M-V": 28.9, "PBE0-D3(BJ)": 38.9, "r²SCAN-D4": 35.2, "LC-ωPBE-D3(BJ)": 39.1, "CCSD(T)": 34.4, "ωB97M-V in C-PCM": 33.1}, {"member": "HF with H₃O⁺", "note": "Associative. Its zero leaves out the coming together of HF and H₃O⁺ from a dilute bath, whose free energy is +21 kJ/mol by ωB97M-V at 1 mol/L, from three waters round each.", "ωB97M-V": 46.1, "PBE0-D3(BJ)": 48.9, "r²SCAN-D4": 43.7, "LC-ωPBE-D3(BJ)": 51.4, "CCSD(T)": 52.1, "ωB97M-V in C-PCM": 54.8}, {"member": "F⁻ with NH₄⁺", "note": "Associative. Its zero leaves out the coming together of F⁻ and NH₄⁺ from a dilute bath, whose free energy is −6 kJ/mol by ωB97M-V at 1 mol/L, from three waters round each. Its record lists a doubt.", "ωB97M-V": 58.7, "PBE0-D3(BJ)": 58.9, "r²SCAN-D4": 51.6, "LC-ωPBE-D3(BJ)": 69.5, "ωB97M-V in C-PCM": 46.3}, {"member": "HF₂⁻ with NH₄⁺", "note": "Associative. Its zero leaves out the coming together of HF₂⁻ and NH₄⁺ from a dilute bath, whose free energy is +11 kJ/mol by ωB97M-V at 1 mol/L, from three waters round each.", "ωB97M-V": 29.4, "PBE0-D3(BJ)": 35.5, "r²SCAN-D4": 30.3, "LC-ωPBE-D3(BJ)": 35.1, "CCSD(T)": 34.8, "ωB97M-V in C-PCM": 30.2}, {"member": "HF with HCl", "note": "Associative. Its zero leaves out the coming together of Cl⁻, H₃O⁺ and HF from a dilute bath, whose free energy is +45 kJ/mol by ωB97M-V at 1 mol/L, from three waters round each.", "ωB97M-V": 43.8, "PBE0-D3(BJ)": 46.4, "r²SCAN-D4": 40.6, "LC-ωPBE-D3(BJ)": 48.9, "CCSD(T)": 47.6, "ωB97M-V in C-PCM": 50.1}, {"member": "HF with H₃PO₄", "note": "Associative. Its zero leaves out the coming together of HF and H₃PO₄ from a dilute bath, whose free energy is +3 kJ/mol by ωB97M-V at 1 mol/L, from three waters round each.", "ωB97M-V": 43.9, "PBE0-D3(BJ)": 41.2, "r²SCAN-D4": 32.4, "LC-ωPBE-D3(BJ)": 46.1, "ωB97M-V in C-PCM": 52.3}, {"member": "H₃PO₄", "note": "Associative.", "ωB97M-V": 41.6, "PBE0-D3(BJ)": 42.4, "r²SCAN-D4": 37.5, "LC-ωPBE-D3(BJ)": 46.6, "ωB97M-V in C-PCM": 38.8}, {"member": "H₂PO₄⁻", "note": "Associative.", "ωB97M-V": 31.7, "PBE0-D3(BJ)": 35.1, "r²SCAN-D4": 32.6, "LC-ωPBE-D3(BJ)": 27.1, "ωB97M-V in C-PCM": 34.1}, {"member": "H₃PO₄ with H₃O⁺", "note": "Associative. Its zero leaves out the coming together of H₃PO₄ and H₃O⁺ from a dilute bath, whose free energy is +10 kJ/mol by ωB97M-V at 1 mol/L, from three waters round each.", "ωB97M-V": 53.7, "PBE0-D3(BJ)": 52.6, "r²SCAN-D4": 50.2, "LC-ωPBE-D3(BJ)": 57.8, "ωB97M-V in C-PCM": 68.3}, {"member": "water, helped by H₃PO₄", "note": "Associative.", "ωB97M-V": 56.0}, {"member": "HO₂⁻, keeping its O–O bond", "note": "Associative.", "ωB97M-V": 58.0, "PBE0-D3(BJ)": 60.9, "r²SCAN-D4": 54.6, "LC-ωPBE-D3(BJ)": 57.5, "ωB97M-V in C-PCM": 56.0}]}, {"quantity": "the path's highest free energy above the separate reactants at 25 °C, in kJ/mol", "methods_and_checks": ["Each cluster is a free molecule, whose name gives the bond that breaks after a dash, or as atoms 1 and 2 of its SMILES, and one step's rate isn't a film's etch rate. The functionals' values are def2-TZVPD single points by PySCF 2.15.1, in SMD water unless another continuum is named, on B3LYP-D4's structures, which a learned potential proposed, and with B3LYP-D4's vibrations. Any CCSD(T) is Psi4 1.11's DLPNO, with MP2's correction to the basis limit and ωB97M-V's solvation. The separate reactants are the cluster alone, and the etchant with its waters, each at 1 mol/L but for water, which is pure. Every method's barrier is along the path whose top is the lowest found by ωB97M-V, though it may start from a minimum beside that path, and every method's highest free energy is on that same path, which needn't be the lowest by the other methods. These calculations missed their check against measurements. ωB97M-V's barriers are 13 kJ/mol (17%) off on average for molecules in water, and order 49 of 53 clearly different pairs rightly, but its differences are about as far off as the measured ones are large. Against films' etch rates it's 27 kJ/mol (30%) off for Si, Ge and their compounds, and 44 (54%) too low for metals' oxides. It orders only 24 of 35 clear pairs of films rightly, and wrongly makes nitride faster than silica in dilute HF, and Ge slower than Si in H₂O₂.", {"for": ["OH⁻", "H₃O⁺ (hydrolysis)", "water, helped by H₃PO₄"], "about": "Water's own path also runs in such a bath, so a barrier above water's doesn't mean that this etchant slows the step."}, {"for": ["H₃O⁺ (hydrolysis)"], "about": "H₃O⁺ has to stay beside the bond, and one of its own few waters attacks, so its barrier is probably higher than in a bath. "}, {"for": ["two HF", "HF with H₃O⁺", "F⁻ with NH₄⁺", "HF₂⁻ with NH₄⁺", "HF with HCl", "HF with H₃PO₄", "H₃PO₄ with H₃O⁺"], "about": "The etchant's parts start together, and the cost of bringing them together from a dilute bath is left out."}], "members": [{"member": "OH⁻", "ωB97M-V": 24.7, "PBE0-D3(BJ)": 24.6, "r²SCAN-D4": 16.9, "LC-ωPBE-D3(BJ)": 31.0, "CCSD(T)": 29.3, "ωB97M-V in C-PCM": 17.5}, {"member": "H₃O⁺ (hydrolysis)", "PBE0-D3(BJ)": 64.3, "r²SCAN-D4": 59.9, "LC-ωPBE-D3(BJ)": 68.4, "CCSD(T)": 68.2, "ωB97M-V in C-PCM": 75.2}, {"member": "HF", "ωB97M-V": 39.7, "PBE0-D3(BJ)": 39.8, "r²SCAN-D4": 32.2, "LC-ωPBE-D3(BJ)": 40.8, "CCSD(T)": 48.9, "ωB97M-V in C-PCM": 47.1}, {"member": "F⁻", "ωB97M-V": 74.8, "PBE0-D3(BJ)": 72.0, "r²SCAN-D4": 59.8, "LC-ωPBE-D3(BJ)": 84.1, "CCSD(T)": 78.4, "ωB97M-V in C-PCM": 64.1}, {"member": "HF₂⁻", "ωB97M-V": 39.1, "PBE0-D3(BJ)": 38.5, "r²SCAN-D4": 26.7, "LC-ωPBE-D3(BJ)": 45.8, "CCSD(T)": 48.1, "ωB97M-V in C-PCM": 36.7}, {"member": "two HF", "ωB97M-V": 44.7, "PBE0-D3(BJ)": 46.5, "r²SCAN-D4": 36.7, "LC-ωPBE-D3(BJ)": 46.7, "CCSD(T)": 54.0, "ωB97M-V in C-PCM": 53.1}, {"member": "H₂F₃⁻", "ωB97M-V": 28.9, "PBE0-D3(BJ)": 34.6, "r²SCAN-D4": 23.8, "LC-ωPBE-D3(BJ)": 39.1, "CCSD(T)": 34.4, "ωB97M-V in C-PCM": 33.1}, {"member": "HF with H₃O⁺", "ωB97M-V": 46.1, "PBE0-D3(BJ)": 48.9, "r²SCAN-D4": 43.7, "LC-ωPBE-D3(BJ)": 51.4, "CCSD(T)": 52.1, "ωB97M-V in C-PCM": 54.8}, {"member": "F⁻ with NH₄⁺", "ωB97M-V": 58.7, "PBE0-D3(BJ)": 58.9, "r²SCAN-D4": 51.6, "LC-ωPBE-D3(BJ)": 69.5, "ωB97M-V in C-PCM": 46.3}, {"member": "HF₂⁻ with NH₄⁺", "ωB97M-V": 29.4, "PBE0-D3(BJ)": 32.7, "r²SCAN-D4": 24.7, "LC-ωPBE-D3(BJ)": 35.1, "CCSD(T)": 34.8, "ωB97M-V in C-PCM": 30.2}, {"member": "HF with HCl", "ωB97M-V": 43.8, "PBE0-D3(BJ)": 46.4, "r²SCAN-D4": 40.6, "LC-ωPBE-D3(BJ)": 48.9, "CCSD(T)": 47.6, "ωB97M-V in C-PCM": 50.1}, {"member": "HF with H₃PO₄", "ωB97M-V": 43.9, "PBE0-D3(BJ)": 41.2, "r²SCAN-D4": 32.4, "LC-ωPBE-D3(BJ)": 46.1, "ωB97M-V in C-PCM": 52.3}, {"member": "H₃PO₄", "ωB97M-V": 41.6, "PBE0-D3(BJ)": 42.4, "r²SCAN-D4": 37.5, "LC-ωPBE-D3(BJ)": 46.6, "ωB97M-V in C-PCM": 38.8}, {"member": "H₂PO₄⁻", "ωB97M-V": 30.5, "PBE0-D3(BJ)": 26.4, "r²SCAN-D4": 20.9, "LC-ωPBE-D3(BJ)": 26.3, "ωB97M-V in C-PCM": 23.5}, {"member": "H₃PO₄ with H₃O⁺", "ωB97M-V": 53.7, "PBE0-D3(BJ)": 52.6, "r²SCAN-D4": 50.2, "LC-ωPBE-D3(BJ)": 57.8, "ωB97M-V in C-PCM": 68.3}, {"member": "water, helped by H₃PO₄", "ωB97M-V": 56.0}, {"member": "HO₂⁻, keeping its O–O bond", "ωB97M-V": 49.8, "PBE0-D3(BJ)": 49.7, "r²SCAN-D4": 41.7, "LC-ωPBE-D3(BJ)": 56.0, "CCSD(T)": 54.8, "ωB97M-V in C-PCM": 41.9}]}, {"quantity": "the free energy of the whole reaction with the neutral reagent, between separate molecules with no explicit water at 25 °C, in kJ/mol", "methods_and_checks": ["Each cluster is a free molecule, whose name gives the bond that breaks after a dash, or as atoms 1 and 2 of its SMILES, and one step's rate isn't a film's etch rate. The functionals' values are def2-TZVPD single points by PySCF 2.15.1, in SMD water unless another continuum is named, on B3LYP-D4's structures, which a learned potential proposed, and with B3LYP-D4's vibrations. Any CCSD(T) is Psi4 1.11's DLPNO, with MP2's correction to the basis limit and ωB97M-V's solvation. The separate reactants are the cluster alone, and the etchant with its waters, each at 1 mol/L but for water, which is pure.", "Against eight measured equilibria, ωB97M-V's net reactions are 28 kJ/mol (109%) too favourable for the four in which HF replaces a borate's OH, and 6 (47%) off on average for the rest.", {"for": ["HF"], "about": "Against the NBS tables (Wagman et al., J. Phys. Chem. Ref. Data 11, Suppl. 2, 1982), ωB97M-V in SMD hydrates a lone HF 14 kJ/mol (43%) too weakly, and a water 4 kJ/mol (16%) too strongly, which by itself makes the side with HF too high."}], "members": [{"member": "HF", "ωB97M-V": -28.8, "PBE0-D3(BJ)": -27.6, "r²SCAN-D4": -31.4, "LC-ωPBE-D3(BJ)": -27.3, "CCSD(T)": -30.2, "ωB97M-V in C-PCM": -26.2}, {"member": "H₃PO₄", "ωB97M-V": 13.5, "PBE0-D3(BJ)": 13.1, "r²SCAN-D4": 14.4, "LC-ωPBE-D3(BJ)": 11.4, "CCSD(T)": 11.7, "ωB97M-V in C-PCM": 14.5}], "agreement": {"margin": 4.0, "all methods": {"on_each_member's_sign": {"agree": 2, "disagree": 0}, "on_each_pair's_order": {"agree": 1, "disagree": 0}}, "PBE0-D3(BJ) against ωB97M-V": {"on_each_member's_sign": {"agree": 2, "disagree": 0}, "on_each_pair's_order": {"agree": 1, "disagree": 0}, "mean_difference": 0.4, "mean_absolute_difference_as_percent_of_the_mean_size": 3.8, "mean_absolute_difference_in_changes_between_members_as_percent_of_their_mean_size": 3.8}, "r²SCAN-D4 against ωB97M-V": {"on_each_member's_sign": {"agree": 2, "disagree": 0}, "on_each_pair's_order": {"agree": 1, "disagree": 0}, "mean_difference": -0.85, "mean_absolute_difference_as_percent_of_the_mean_size": 8.3, "mean_absolute_difference_in_changes_between_members_as_percent_of_their_mean_size": 8.3}, "LC-ωPBE-D3(BJ) against ωB97M-V": {"on_each_member's_sign": {"agree": 2, "disagree": 0}, "on_each_pair's_order": {"agree": 1, "disagree": 0}, "mean_difference": -0.3, "mean_absolute_difference_as_percent_of_the_mean_size": 8.5, "mean_absolute_difference_in_changes_between_members_as_percent_of_their_mean_size": 8.5}, "CCSD(T) against ωB97M-V": {"on_each_member's_sign": {"agree": 2, "disagree": 0}, "on_each_pair's_order": {"agree": 1, "disagree": 0}, "mean_difference": -1.6, "mean_absolute_difference_as_percent_of_the_mean_size": 7.6, "mean_absolute_difference_in_changes_between_members_as_percent_of_their_mean_size": 0.9}, "ωB97M-V in C-PCM against ωB97M-V": {"on_each_member's_sign": {"agree": 2, "disagree": 0}, "on_each_pair's_order": {"agree": 1, "disagree": 0}, "mean_difference": 1.8, "mean_absolute_difference_as_percent_of_the_mean_size": 8.5, "mean_absolute_difference_in_changes_between_members_as_percent_of_their_mean_size": 3.8}}}]}